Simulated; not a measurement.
{"film": "Ti5Si3", "face": "Ti₅Si₃(0001)", "precursor": "TiCpCl3", "co_reactants": ["SiH4"], "abbreviations": {"CpH": "cyclopentadiene, C5H6", "Cp": "cyclopentadienyl, C5H5"}, "about": "A calculated cycle of thermal atomic layer deposition (ALD), in growth on one face of the film itself, so it says nothing of nucleation on another material. Its values are calculated, and use a measurement only where they say so. The precursor and the process may never have been tried, and volatility wasn't calculated. * marks an adsorbed species, (g) a gas and (s) a solid. Formulas show which atoms are joined, and no multiple bonds.", "caveat": "In rev-vdW-DF2's tests of this slab with Cl, CO and an adatom, a finer k-mesh than the energies' moved an energy of adsorption by up to 0.005 eV (0.2%), and more held layers by 0.08 eV (3.8%), where the percentages are of those energies' mean size. The moments lie in the slab's held underside, and the calculated crystal has none. They vary by a few μB a cell with the method and the k-mesh, at little cost in energy. r²SCAN+rVV10 would make the clean slab a stronger magnet, and 10 meV an atom lower than without spin, but that state isn't used.", "series": ["Thermal ALD on Ti₅Si₃(0001) with SiH4, in which the metal's precursor changes", "Thermal ALD on Ti₅Si₃(0001) from TiCpCl3, in which the co-reactant changes", "Thermal ALD from TiCpCl3 and SiH4, in which the film or its face changes"], "conditions": "TiCpCl3 at 10 Pa for 2 s, then SiH4 at 100 Pa for 10 s, each followed by 5 s in vacuum.", "method": {"slab": "The slab was cut from the crystal at rev-vdW-DF2's lattice (a = 7.444, c = 5.105 Å), and is 7.7 Å thick, with its lowest 53% of atoms held and Si and Ti outermost. In rev-vdW-DF2 it had the lowest surface energy of 13 endings of 3 low-index faces that aren't polar, each in its smallest cell, at chemical potentials midway between those of the film's equilibria with its two neighbouring solids. It's a magnet in rev-vdW-DF2, with up to 0.3 μB on an atom, and the learned potentials that proposed its structures take no spin.", "dft": "Plane-wave PAW DFT in our DFT code. Each adsorbed fragment and each step was calculated alone on a slab about 11 to 14 Å wide. Learned potentials proposed poses and paths, and rev-vdW-DF2 gave the structures and the adsorbates' harmonic vibrations. r²SCAN+rVV10, optB88-vdW and RPBE are single points on those. optB88-vdW is close kin to rev-vdW-DF2, so their agreement shows little. RPBE has no dispersion, and can leave a molecule unbound on those structures, which acts as a false barrier to its landing, so its kinetics means little for bulky precursors. r²SCAN+rVV10 would make this slab a magnet, so for states with a moment it ran without spin, and rev-vdW-DF2's change with spin was added. ", "network": "The steps were listed by rule: the loss of each ligand, the scissions of small fragments, chosen transfers of H and of ligands, and the ways to volatile products. A step outside that list may be faster. A metal complex or silane that any of our cycles doses is taken only in the pose in which it lands, even where a step makes it on the face. Some have a form that is lower by 0.2 to about 2 eV, so such a step can be far too slow. A larger ligand breaks down only by the one or two routes that a rough search with the learned potential PET-MAD found easiest, and takes H in one order. That choice matters: for one Ru precursor, adding other cycles' carbon fragments cut the growth 7 to 600 times, and the precursor's own deposition thousands of times.", "rates": "Harmonic transition-state theory, on the adsorbates' own modes less a saddle's lowest, with those under 50 cm⁻¹ raised to that, and ideal gases with their full entropy. There's no tunnelling, and equivalent paths count once. Diffusion and a molecule's landing in its adsorbed state are assumed to have no barrier. An atom joins or leaves a solid, with no barrier, as a bare adatom. On a flat face a lone one usually lies well above the solid, so the last ligand may leave more easily at a real step or island. A metal atom can also do so with one of the face's O, as at a kink, and in a further run with one halogen. Either can give etching, which may or may not be real. Where DFT's layers of a compound film's own elements, or of Al or Zn, gather into islands, atoms also pass straight between those and the solids, which can speed etching as well as growth, though a step's values are a lone adatom's. Other atoms first have to leave theirs.", "simulation": "Our own mean-field rate equations, with 15 sites a nm² and nothing fitted to measurements, ran from the clean face for up to 100 cycles. Residues can go on building up for thousands, so even a growth that isn't marked as still changing may later fall, or stop. By-products never return, one with a metal, Si or B but no C or H leaves no faster than its vapour pressure in that functional allows (where it isn't also a reactant, and the calculated solids and 100 Pa of O2 can make it up; RPBE's is often many powers of ten above the others', and can give false etching), and the face keeps its structure. In a cycle, residues stay on top and block the face, and a solid that their chemical potentials favour is only noted. The precursor was also run by itself, on the steps that all its cycles on this face share, and once more with its metal's carbides, nitrides, oxides and phosphides free to grow and one atomic layer of the film within reach. Any carbon of its own can also become graphite, with no barrier, in a third such run, and in no other. In those three its own O, and its N except on a nitride, are crowded as its other fragments are. No other solid has a surface of its own, so the model can miss the growth of an oxide that ends a real window. The cycles ended sooner only where they repeated exactly, or were very slow to integrate. Any others are marked as still changing if their deposit varied by over 5% plus 0.005 atoms a nm² in the last 30, unless they swing. A swing's mean can depend on the time steps. The metal and each calculated compound of the film's two elements can grow, with no barrier to nucleation or to mixing, though a bare metal atom reaches a compound only through its pure solid, and one atomic layer of the earlier film can react in each cycle, or in the whole of a reactant's run by itself. Many windows rest on that depth. Si or B that nothing takes up stays adsorbed, so its dose limits itself by assumption. Bare foreign adatoms that are under 1e-20 a site name no solid, unless the face also holds islands of them, or bare carbon chains.", "crowding": "A fragment's binding weakens as in DFT's layers of it, or of one with the same two or more atoms other than H, and steeply beyond the densest, which a small cell can make too sharp for a large ligand. Any other, and NH3, is raised by the layer's spreading pressure times its van der Waals footprint, and if it's volatile by at most its binding. Any attraction in DFT's layers is left out, unless single atoms gather into islands. A gas with a calculated vapour pressure counts as volatile above 1e-4 Pa, a sharp switch that can itself start or stop the growth. Only this cycle's own layers lend their curves, so another cycle on this face may crowd the same fragment differently. A molecule that may lie on top of the layer takes almost no room, so one that evaporates slowly can pile up past a layer. A metal complex's saddle is raised as its reactants are, and any other by the mean of its two sides. There are no hydrogen bonds between unlike species, so NH3 and H2O are hindered too much. In 5678 of our rev-vdW-DF2 calculations of a fragment or a saddle in a layer of another, made after this rule was chosen, the mean rise was 0.52 eV, and 0.80 eV by this rule, whose mean error was 0.50 eV (77% of the rises' mean size). 40% of those layers were of O, CO, Cl or F, and 75% on pure metals. A full layer can jam, since a step's products need their whole size in it, which can give a false lack of growth. Growth can be very sensitive to those sizes: making one residue 7% smaller cut one cycle's a hundredfold, and giving fragments that differ only in H their own sizes, in place of one, moved some onsets by over 200 K, in several functionals alike. The model also assumes that H crowds only H, that bare metal atoms crowd only each other, that a co-reactant's own O, N, halogen, Si, B, Al or Zn species crowd only each other (but for O beside a halide or oxide precursor), and that all the rest crowd each other. In DFT's layers those groups do crowd each other. The assumption stands in for a real layer's defects and for reactions on top of it, so the groups' amounts can add up to more than a real face holds. One further run has a single group. Where a layer was calculated in two cells, and its lone fragment binds more strongly in the wider one than in the narrower, that gain is left out, as is any smaller repulsion."}, "checks_against_measurements": ["This model missed our pass mark against published processes (70% of each outcome right, and temperatures within 50 K, better than guessing their median and 75% in order). So did an earlier version, whose cases guided its changes. It ran at its own doses, on flat faces, and is fitted to no case, but wasn't built blind to any. Growth counted, self-limited or not, at any temperature that the paper tried, unless one foreign solid stayed favoured. The figures are rev-vdW-DF2's. Its new cases are too few for a pass. Of 6 processes that grew the metal, it grew it in 3, but all of those are just old cases with one more dose. In 6 that grew an oxide or a nitride, it grew no metal, but nothing else either. For 7 precursors, its temperatures of decomposition were a mean 219 K from the published ones (42% of the absolute temperature; +162 K with its sign), or 120 K (23%; +40 K) if their carbon can become graphite, against 85 K for guessing their median. Many of the published ones are only upper bounds, and one is disputed. On the old cases, which are no test of the changes, it grew the metal in 19 of the 24 that did (RPBE in 4, and rev-vdW-DF2 in 2 if every adsorbate crowds every other), and wrongly in 3 of the 11 that didn't. It was off by 78 K (16%; +58 K) in 18 lowest reported temperatures of growth, against 47 K for guessing, and by 267 K (50%; +255 K) in 8 of decomposition, or 126 K (24%; +37 K) with graphite, against 86 K. Temperatures outside 50 to 650 °C count as those ends, and without graphite 9 of the 15 precursors didn't decompose below 650 °C. Most of the processes that grew the metal burn the ligands of Ru, Rh or Ir, and none confirms the model's growth from a chloride, or of a silicide or an aluminide.", "The model also missed our pass mark on published processes for Co, Cu, Ni, Pt, W and four nitrides, with no silicide or aluminide among them. They were listed beforehand, but the model was then changed after runs on closely related cycles, and a few weren't calculated. In rev-vdW-DF2 it grew the metal in 13 of 15 that did (7 if every adsorbate crowds every other, and 4 in RPBE), though two of those were only a Cu precursor's own decomposition. The count stayed at 13 until more of nitrogen's steps were added, which made it 14, but that came after these results had been seen, so the gain is no test. It grew the metal in just 2 of 12 more that had been set aside as poorer tests. It grew a conducting nitride in 2 of 10 that did, and only from 450 °C. Of 28 that gave an oxide, another nitride or nothing, it wrongly grew the conductor in 11 (4 with that crowding), and nothing in 14. With O₂ or O₃ as the only co-reactant, all 12 processes of Co, Cu, Ni and W really gave oxides, but it gave the metal in 7. It was off by a mean 122 K (23% of the absolute temperature; +89 K with its sign) in 11 lowest reported temperatures of growth, most of all on the nitrides, against 79 K for guessing their median. In 11 temperatures of decomposition, many only bounds and none on Cu or Ni, it was off by 264 K (51%; +264 K), or 135 K (26%; +84 K) with graphite, against 66 K. Those figures count as 650 °C the 2 that didn't grow below that, and the 7 that didn't decompose (1 with graphite).", "Against the tabulated enthalpies of 26 whole reactions of 12 precursors (halides, carbonyls and RuO₄), for each molecule of precursor, the mean absolute error was 1.57 eV (47% of the mean size) in rev-vdW-DF2, 1.59 (47%) in r²SCAN+rVV10, 1.94 (57%) in optB88-vdW and 1.76 (52%) in RPBE. Every one was too far uphill in every method, so the methods' spread doesn't show this error. VASP repeated three of them in all but RPBE, and was a further 0.05 to 0.36 eV uphill (2% to 13% of the error). In rev-vdW-DF2, 93 differences between them of over 0.3 eV (5.1 on average) were 15% off, and 95% had the right sign. So rev-vdW-DF2 missed our pass mark (0.5 eV and 15%). For 3 that burn two precursors' ligands, the mean absolute error was 5.53 eV (8.9% of the mean size) in rev-vdW-DF2, 4.46 (7.1%) in r²SCAN+rVV10, 5.67 (9.1%) in optB88-vdW and 4.88 (7.8%) in RPBE. So rev-vdW-DF2 missed our pass mark (the same).", "Against 15 barriers of small molecules on Ru, Rh, Ir and NiAl, derived from measurements (three are those of functionals that match molecular beams, one of them RPBE), the mean absolute error was 0.41 eV (46% of the mean size) in rev-vdW-DF2, 0.50 (55%) in r²SCAN+rVV10, 0.35 (39%) in optB88-vdW and 0.16 (18%) in RPBE. On average rev-vdW-DF2 put the 7 from the gas 0.56 eV (77%) too low, the 5 splittings on the surface 0.29 eV (31%) too low and the 3 recombinations 0.28 eV (22%) too high. In rev-vdW-DF2, 29 differences between them of over 0.2 eV (0.87 on average) were 58% off, and 86% had the right sign. So rev-vdW-DF2 missed our pass mark (0.2 eV and 25%, with differences under 50% off and 85% right in sign). RPBE met it. Trends between faces are barely tested. No measured case had a halogen, a precursor or a large ligand, or was on Mo or a silicide.", "Against 9 binding energies of H, O and small molecules on Ru, Rh and Ir, derived from measurements, the mean absolute error was 0.33 eV (29% of the mean size) in rev-vdW-DF2, 0.49 (43%) in r²SCAN+rVV10, 0.33 (29%) in optB88-vdW and 0.29 (25%) in RPBE. In rev-vdW-DF2, all of them were too strong. RPBE's error is mostly that of NH₃ and two alkanes, which it binds too weakly or not at all. In rev-vdW-DF2, 7 differences between them of over 0.2 eV (0.61 on average) were 25% off, and 100% had the right sign. So rev-vdW-DF2 missed our pass mark (0.2 eV and 25%, with differences under 50% off and 85% right in sign). Trends between faces are barely tested. No measured case had a halogen, a precursor or a large ligand, or was on Mo or a compound."], "this_network": {"fragments": 68, "steps": {"with a saddle": 83, "with no saddle on their lowest proposed path": 8, "with an estimated top": 6, "dropped, since a fragment of theirs falls apart by itself": 1}, "layers": 14}, "how_steps_are_given": "Each functional's list is the reaction energy and the barrier (electronic, in eV), and log10 of the rate constant per second at 200, 300 and 400 °C. All are for the bare face, and count from reactants that lie apart, so crowding changes them. A rate is the constant times each reactant's coverage, and a landing's is for one site at its dose's pressure. The bonds and the prefactor are rev-vdW-DF2's, and the prefactor goes with the electronic barrier at 300 °C. The lists of fastest steps rank only scissions, chosen transfers and desorption, and not additions or most other reverse steps, which may be faster.", "cycle": {"simulation": "rev-vdW-DF2's at 400 °C", "outcome": "no growth of Ti5Si3, with solid SiC favoured", "route": "A closed route for one unit of film, which doesn't run at any useful rate. It's pieced together from the commonest steps in any of that simulation's cycles, with a preference for taking up a co-reactant and for ordinary by-products.", "net": {"reaction": "5 TiCpCl3(g) + 23 SiH4(g) → Ti5Si3(s) + 5 cyclo[CH(SiH3)CHCHCHCH](g) + 15 SiH3Cl(g) + 16 H2(g)", "electronic energy, and free energy at 200, 300 and 400 °C with each gas at 1 bar, in eV": {"rev-vdW-DF2": [6.09, 0.88, -0.1, -1.15], "r²SCAN+rVV10": [6.94, 1.73, 0.75, -0.3], "optB88-vdW": [7.25, 2.04, 1.06, 0.01], "RPBE": [6.61, 1.41, 0.42, -0.62]}, "agreement": "The functionals disagree on the sign at 300 °C, where they differ by up to 1.16 eV, or 199% of its mean size.", "by_other_methods": {"about": "Enthalpy at 298 K, partly from measurement. The gases and the solid's free atoms are in each method, in Gaussians, with rev-vdW-DF2's vibrations. The atoms condense by their elements' measured enthalpies of sublimation (CRC Handbook, 2000), and a compound forms from its elements in rev-vdW-DF2. It has no spin–orbit coupling, whose lowering of a heavy atom would put deposition further downhill. No rate or simulation uses it. Against the tabulated enthalpies of 12 reductions of gaseous halides and oxides by H₂, the mean absolute error was 0.46 eV (20% of the mean size) in ωB97M-V, 0.55 (23%) in ωB97M(2) and 0.35 (15%) in CCSD(T). So ωB97M-V missed our pass mark (0.5 eV and 15%). On the 26 reactions by which the slabs' methods were checked, the mean absolute error was 0.72 eV (21% of the mean size) in ωB97M-V, 0.85 (25%) in ωB97M(2) and 0.32 (9.4%) in CCSD(T). On the 3 that burn ligands, the mean absolute error was 1.68 eV (2.7% of the mean size) in ωB97M-V, 1.68 (2.7%) in ωB97M(2) and 0.32 (2.1%) in CCSD(T) (on the 1 that gave a value). No scored case had Rh or Ir.", "enthalpy_at_25_°C_eV": {"CCSD(T)": 4.49, "ωB97M-V": 1.41, "ωB97M(2)": 4.36}}}, "doses": [{"dose": "TiCpCl3", "sum": "5 TiCpCl3(g) + 3 Si* → Ti5Si3(s) + 5 cyclo[CCCCHCH]* + 15 Cl* + 15 H*", "steps": [{"step": "TiCpCl3(g) → TiCpCl3*", "times": "5", "rev-vdW-DF2": [-2.57, 0.0, 3.7, 3.7, 3.7], "r²SCAN+rVV10": [-2.69, 0.0, 3.7, 3.7, 3.7], "optB88-vdW": [-2.6, 0.0, 3.7, 3.7, 3.7], "RPBE": [-1.03, 0.0, 3.7, 3.7, 3.7]}, {"step": "TiCpCl3* → TiCpCl2* + Cl*, with no saddle by assumption", "times": "5", "note": "Many starts of TiCpCl3* fell apart as they relaxed on the learned potential PET-MAD, so the simulation lets it split and rejoin with no saddle, beside any path that has one. DFT didn't test that.", "reaction_energy_eV": {"rev-vdW-DF2": -2.63, "r²SCAN+rVV10": -2.61, "optB88-vdW": -2.4, "RPBE": -1.79}}, {"step": "TiCpCl2* → TiCpCl* + Cl*", "times": "5", "rev-vdW-DF2": [-0.6, 0.41, 8.7, 9.4, 9.9], "r²SCAN+rVV10": [-0.71, 0.35, 9.4, 10.0, 10.4], "optB88-vdW": [-0.6, 0.37, 9.1, 9.7, 10.2], "RPBE": [-0.51, 0.35, 9.4, 10.0, 10.4], "bonds_at_the_saddle": "Ti–Cl 3.27 Å", "log10_prefactor": 13.0}, {"step": "TiCpCl* → Ti(Cp)* + Cl*", "times": "5", "rev-vdW-DF2": [-0.61, 0.44, 7.8, 8.8, 9.4], "r²SCAN+rVV10": [-0.62, 0.5, 7.1, 8.2, 9.0], "optB88-vdW": [-0.65, 0.42, 8.0, 8.9, 9.6], "RPBE": [-1.1, 0.11, 11.3, 11.7, 11.9], "bonds_at_the_saddle": "Ti–Cl 2.80 Å", "log10_prefactor": 12.6}, {"step": "Ti(Cp)* → Ti(cyclo[CCHCHCHCH])* + H*", "times": "5", "rev-vdW-DF2": [-0.74, 5.8, 6.9, 7.7], "r²SCAN+rVV10": [-0.78, 0.84, 5.1, 6.4, 7.3], "optB88-vdW": [-0.58, 0.88, 4.6, 6.0, 6.9], "RPBE": [-0.17, 1.09, 2.4, 4.2, 5.4], "bonds_at_the_saddle": "C–H 1.52 Å", "log10_prefactor": 13.7}, {"step": "Ti(cyclo[CCHCHCHCH])* → Ti* + cyclo[CCHCHCHCH]*", "times": "5", "rev-vdW-DF2": [0.32, 0.75, 4.6, 5.9, 6.9], "r²SCAN+rVV10": [0.43, 0.9, 3.0, 4.6, 5.8], "optB88-vdW": [0.36, 0.74, 4.7, 6.1, 7.1], "RPBE": [0.55, 0.95, 2.5, 4.3, 5.5], "bonds_at_the_saddle": "Ti–C 3.96 Å", "log10_prefactor": 12.6}, {"step": "cyclo[CCHCHCHCH]* → cyclo[CCCHCHCH]* + H*", "times": "5", "rev-vdW-DF2": [-1.62, 0.3, 10.9, 11.2, 11.5], "r²SCAN+rVV10": [-1.73, 0.31, 10.7, 11.1, 11.4], "optB88-vdW": [-1.61, 0.34, 10.4, 10.8, 11.1], "RPBE": [-1.49, 0.37, 10.1, 10.6, 10.9], "bonds_at_the_saddle": "C–H 1.44 Å", "log10_prefactor": 13.8}, {"step": "cyclo[CCCHCHCH]* → cyclo[CCCCHCH]* + H*", "times": "5", "rev-vdW-DF2": [-0.99, 1.29, 0.8, 2.9, 4.4], "r²SCAN+rVV10": [-1.05, 1.36, 0.0, 2.2, 3.8], "optB88-vdW": [-0.93, 1.37, -0.1, 2.2, 3.8], "RPBE": [-0.78, 1.44, -0.9, 1.5, 3.3], "bonds_at_the_saddle": "C–H 1.68 Å", "log10_prefactor": 14.2}, {"step": "Ti* → Ti(s)", "times": "5", "reaction_energy_eV": {"rev-vdW-DF2": 0.0, "r²SCAN+rVV10": -0.03, "optB88-vdW": -0.03, "RPBE": 0.03}}, {"step": "Ti(s) + Si* → TiSi(s)", "times": "5", "reaction_energy_eV": {"rev-vdW-DF2": -1.29, "r²SCAN+rVV10": -1.45, "optB88-vdW": -1.22, "RPBE": -1.39}}, {"step": "5/2 TiSi(s) → 1/2 Ti5Si3(s) + Si*", "times": "2", "reaction_energy_eV": {"rev-vdW-DF2": 0.51, "r²SCAN+rVV10": 0.6, "optB88-vdW": 0.47, "RPBE": 0.6}}]}, {"dose": "SiH4", "sum": "5 cyclo[CCCCHCH]* + 23 SiH4(g) + 15 Cl* + 15 H* → 5 cyclo[CH(SiH3)CHCHCHCH](g) + 15 SiH3Cl(g) + 16 H2(g) + 3 Si*", "steps": [{"step": "SiH4(g) → SiH4*", "times": "23", "rev-vdW-DF2": [-2.4, 0.0, 5.2, 5.1, 5.1], "r²SCAN+rVV10": [-2.57, 0.0, 5.2, 5.1, 5.1], "optB88-vdW": [-2.27, 0.0, 5.2, 5.1, 5.1], "RPBE": [-1.66, 0.0, 5.2, 5.1, 5.1]}, {"step": "SiH4* → SiH3* + H*, with no saddle by assumption", "times": "23", "note": "Many starts of SiH4* fell apart as they relaxed on the learned potential PET-MAD, so the simulation lets it split and rejoin with no saddle, beside any path that has one. DFT didn't test that.", "reaction_energy_eV": {"rev-vdW-DF2": -1.04, "r²SCAN+rVV10": -1.08, "optB88-vdW": -1.04, "RPBE": -0.99}}, {"step": "SiH3* → SiH2* + H*", "times": "3", "rev-vdW-DF2": [-0.64, 0.56, 7.4, 8.4, 9.1], "r²SCAN+rVV10": [-0.66, 0.68, 6.1, 7.3, 8.2], "optB88-vdW": [-0.6, 0.59, 7.2, 8.2, 8.9], "RPBE": [-0.5, 0.75, 5.5, 6.8, 7.7], "bonds_at_the_saddle": "Si–H 2.02 Å", "log10_prefactor": 13.4}, {"step": "SiH2* → SiH* + H*", "times": "3", "rev-vdW-DF2": [-0.86, 0.38, 9.8, 10.5, 10.9], "r²SCAN+rVV10": [-0.9, 0.35, 10.1, 10.7, 11.1], "optB88-vdW": [-0.84, 0.41, 9.5, 10.2, 10.7], "RPBE": [-0.8, 0.33, 10.3, 10.9, 11.3], "bonds_at_the_saddle": "Si–H 2.12 Å", "log10_prefactor": 13.8}, {"step": "SiH3* + Cl* → SiH3Cl*", "times": "15", "note": "Its lowest proposed path only rose, with no saddle, so the barrier is a lower bound for that path.", "rev-vdW-DF2": [1.53, 1.56, -3.3, -0.4, 1.6], "r²SCAN+rVV10": [1.57, 1.64, -4.2, -1.1, 1.0], "optB88-vdW": [1.52, 1.53, -3.0, -0.2, 1.8], "RPBE": [1.34, 1.37, -1.3, 1.3, 3.0], "log10_prefactor": 13.3}, {"step": "SiH3Cl* → SiH3Cl(g)", "times": "15", "rev-vdW-DF2": [2.65, 2.65, -10.9, -6.1, -2.8], "r²SCAN+rVV10": [2.79, 2.79, -12.5, -7.4, -3.8], "optB88-vdW": [2.54, 2.54, -9.8, -5.2, -2.0], "RPBE": [1.71, 1.71, -0.9, 2.2, 4.3], "log10_prefactor": 17.2}, {"step": "SiH* → Si* + H*", "times": "3", "rev-vdW-DF2": [-0.9, 0.25, 10.6, 11.0, 11.3], "r²SCAN+rVV10": [-0.99, 0.23, 10.7, 11.1, 11.4], "optB88-vdW": [-0.88, 0.27, 10.3, 10.7, 11.1], "RPBE": [-0.83, 0.26, 10.5, 10.9, 11.2], "bonds_at_the_saddle": "Si–H 2.11 Å", "log10_prefactor": 13.2}, {"step": "cyclo[CCCCHCH]* + H* → cyclo[CCCHCHCH]*", "times": "5", "rev-vdW-DF2": [0.99, 2.27, -10.6, -6.4, -3.4], "r²SCAN+rVV10": [1.05, 2.41, -12.0, -7.6, -4.5], "optB88-vdW": [0.93, 2.3, -10.9, -6.6, -3.6], "RPBE": [0.78, 2.22, -10.0, -5.9, -3.0], "bonds_at_the_saddle": "C–H 1.68 Å", "log10_prefactor": 13.6}, {"step": "cyclo[CCCHCHCH]* + H* → cyclo[CCHCHCHCH]*", "times": "5", "rev-vdW-DF2": [1.62, 1.91, -6.7, -3.2, -0.8], "r²SCAN+rVV10": [1.73, 2.04, -8.1, -4.3, -1.7], "optB88-vdW": [1.61, 1.95, -7.1, -3.6, -1.0], "RPBE": [1.49, 1.86, -6.1, -2.7, -0.3], "bonds_at_the_saddle": "C–H 1.44 Å", "log10_prefactor": 13.6}, {"step": "cyclo[CCHCHCHCH]* + H* → (Cp)*", "times": "5", "rev-vdW-DF2": [0.9, 1.66, -4.7, -1.6, 0.6], "r²SCAN+rVV10": [1.01, 1.79, -6.0, -2.7, -0.4], "optB88-vdW": [0.83, 1.65, -4.6, -1.5, 0.7], "RPBE": [0.69, 1.54, -3.4, -0.5, 1.5], "bonds_at_the_saddle": "C–H 1.53 Å", "log10_prefactor": 13.0}, {"step": "(Cp)* + SiH3* → cyclo[CH(SiH3)CHCHCHCH]*", "times": "5", "note": "Its lowest proposed path only rose, with no saddle, so the barrier is a lower bound for that path.", "rev-vdW-DF2": [1.71, 1.71, -4.8, -1.4, 0.9], "r²SCAN+rVV10": [1.7, 1.7, -4.6, -1.3, 1.0], "optB88-vdW": [1.6, 1.6, -3.6, -0.5, 1.7], "RPBE": [1.0, 1.13, -0.1, 2.1, 3.6], "log10_prefactor": 13.6}, {"step": "cyclo[CH(SiH3)CHCHCHCH]* → cyclo[CH(SiH3)CHCHCHCH](g)", "times": "5", "rev-vdW-DF2": [2.68, 2.68, -10.0, -5.1, -1.7], "r²SCAN+rVV10": [2.84, 2.84, -11.8, -6.6, -3.0], "optB88-vdW": [2.58, 2.58, -9.0, -4.3, -1.0], "RPBE": [1.64, 1.64, 1.1, 4.0, 6.1], "log10_prefactor": 18.4}, {"step": "2 H* → H2*", "times": "16", "rev-vdW-DF2": [2.3, 2.41, -12.1, -7.6, -4.4], "r²SCAN+rVV10": [2.49, 2.59, -14.1, -9.2, -5.8], "optB88-vdW": [2.28, 2.4, -12.1, -7.5, -4.4], "RPBE": [2.16, 2.29, -10.9, -6.5, -3.5], "bonds_at_the_saddle": "H–H 0.84 Å", "log10_prefactor": 13.6}, {"step": "H2* → H2(g)", "times": "16", "rev-vdW-DF2": [0.38, 0.38, 10.9, 11.4, 11.8], "r²SCAN+rVV10": [0.42, 0.42, 10.5, 11.1, 11.5], "optB88-vdW": [0.36, 0.36, 11.2, 11.7, 12.0], "RPBE": [0.17, 0.17, 13.0, 13.1, 13.1], "log10_prefactor": 14.8}]}]}, "competing_reactions": {"fastest_steps_of_each_reactant_and_ligand": {"TiCpCl3*": [{"step": "TiCpCl3* → TiCpCl2* + Cl*", "note": "Its top isn't a converged saddle, but is held where a learned potential's was.", "rev-vdW-DF2": [-2.63, 0.01, 12.1, 12.1, 12.1], "r²SCAN+rVV10": [-2.61, 0.01, 12.1, 12.1, 12.1], "optB88-vdW": [-2.4, 0.01, 12.2, 12.2, 12.2], "RPBE": [-1.79, 0.0, 12.3, 12.3, 12.3], "log10_prefactor": 12.2}, {"step": "TiCpCl3* → Ti(cyclo[CCHCHCHCH])Cl3* + H*", "note": "Its lowest proposed path had no saddle. Any further barrier is the height of a pose on that path over the lowest one.", "rev-vdW-DF2": [-2.32, 6.0, 7.2, 8.0], "r²SCAN+rVV10": [-2.31, 0.76, 6.2, 7.3, 8.1], "optB88-vdW": [-2.06, 6.1, 7.2, 8.1], "RPBE": [-1.33, 0.84, 5.4, 6.7, 7.6], "log10_prefactor": 14.0}, {"step": "TiCpCl3* → TiCl3* + (Cp)*", "rev-vdW-DF2": [-1.88, 1.34, -0.1, 2.3, 4.0], "r²SCAN+rVV10": [-1.84, 1.42, -0.9, 1.6, 3.4], "optB88-vdW": [-1.69, 1.3, 0.3, 2.6, 4.2], "RPBE": [-1.31, 1.49, -1.7, 1.0, 2.9], "bonds_at_the_saddle": "Ti–C 2.25 Å", "log10_prefactor": 14.0}, {"step": "TiCpCl3* → TiCpCl3(g)", "rev-vdW-DF2": [2.57, 2.57, -8.2, -3.6, -0.4], "r²SCAN+rVV10": [2.69, 2.69, -9.5, -4.7, -1.4], "optB88-vdW": [2.6, 2.6, -8.5, -3.9, -0.7], "RPBE": [1.03, 1.03, 8.1, 9.9, 11.0], "log10_prefactor": 19.0}], "SiH4*": [{"step": "SiH4* → SiH3* + H*, with no saddle by assumption", "values": "as above"}, {"step": "SiH4* → SiH3* + H*", "rev-vdW-DF2": [-1.04, 0.42, 9.0, 9.7, 10.3], "r²SCAN+rVV10": [-1.08, 0.48, 8.3, 9.2, 9.8], "optB88-vdW": [-1.04, 0.43, 8.9, 9.6, 10.2], "RPBE": [-0.99, 0.48, 8.4, 9.2, 9.8], "bonds_at_the_saddle": "Si–H 2.81 Å", "log10_prefactor": 13.4}, {"step": "SiH4* → SiH4(g)", "rev-vdW-DF2": [2.4, 2.4, -8.9, -4.5, -1.4], "r²SCAN+rVV10": [2.57, 2.57, -10.7, -6.0, -2.7], "optB88-vdW": [2.27, 2.27, -7.5, -3.3, -0.4], "RPBE": [1.66, 1.66, -0.9, 2.1, 4.2], "log10_prefactor": 16.6}], "(Cp)*": [{"step": "(Cp)* → cyclo[CCHCHCHCH]* + H*", "rev-vdW-DF2": [-0.9, 0.76, 6.1, 7.3, 8.1], "r²SCAN+rVV10": [-1.01, 0.78, 5.9, 7.1, 8.0], "optB88-vdW": [-0.83, 0.82, 5.4, 6.8, 7.7], "RPBE": [-0.69, 0.85, 5.1, 6.5, 7.4], "bonds_at_the_saddle": "C–H 1.53 Å", "log10_prefactor": 14.0}]}, "the_precursor_alone": {"about": "One dose and purge of the precursor on the clean face at 400 °C, in rev-vdW-DF2's simulation.", "gases_given_off_less_taken_up_per_nm2": {"H2(g)": 4.7, "TiCpCl3(g)": -3.9, "TiCl4(g)": 2.8, "TiCl3(g)": 0.066}, "left_on_each_nm2": {"cyclo[CCCCHCH]*": 3.8, "H*": 2.1, "Ti*": 0.93}, "one_of_its_routes": "TiCpCl3(g) → 3/4 TiCl4(g) + 1/4 Ti* + cyclo[CCCCHCH]* + 3/2 H2(g)", "steps": [{"step": "TiCpCl3(g) → TiCpCl3*", "values": "as above"}, {"step": "TiCpCl3* → TiCpCl2* + Cl*, with no saddle by assumption", "values": "as above"}, {"step": "TiCpCl2* → TiCpCl* + Cl*", "values": "as above"}, {"step": "TiCpCl* → Ti(Cp)* + Cl*", "values": "as above"}, {"step": "Ti(Cp)* → Ti(cyclo[CCHCHCHCH])* + H*", "values": "as above"}, {"step": "Ti(cyclo[CCHCHCHCH])* → Ti* + cyclo[CCHCHCHCH]*", "values": "as above"}, {"step": "cyclo[CCHCHCHCH]* → cyclo[CCCHCHCH]* + H*", "values": "as above"}, {"step": "cyclo[CCCHCHCH]* → cyclo[CCCCHCH]* + H*", "values": "as above"}, {"step": "Ti* + Cl* → TiCl*", "times": "3/4", "rev-vdW-DF2": [0.4, 0.86, 4.0, 5.6, 6.7], "r²SCAN+rVV10": [0.39, 0.9, 3.6, 5.3, 6.5], "optB88-vdW": [0.36, 0.82, 4.5, 6.0, 7.1], "RPBE": [0.2, 0.74, 5.3, 6.7, 7.6], "bonds_at_the_saddle": "Ti–Cl 2.94 Å", "log10_prefactor": 13.2}, {"step": "TiCl* + Cl* → TiCl2*", "times": "3/4", "rev-vdW-DF2": [0.51, 0.85, 4.0, 5.6, 6.7], "r²SCAN+rVV10": [0.51, 0.89, 3.6, 5.3, 6.4], "optB88-vdW": [0.47, 0.8, 4.6, 6.1, 7.1], "RPBE": [0.37, 0.74, 5.2, 6.6, 7.5], "bonds_at_the_saddle": "Ti–Cl 2.83 Å", "log10_prefactor": 13.1}, {"step": "TiCl2* + Cl* → TiCl3*", "times": "3/4", "rev-vdW-DF2": [0.57, 0.94, 3.1, 4.8, 6.0], "r²SCAN+rVV10": [0.56, 0.98, 2.7, 4.5, 5.8], "optB88-vdW": [0.53, 0.9, 3.5, 5.2, 6.4], "RPBE": [0.45, 0.88, 3.7, 5.4, 6.5], "bonds_at_the_saddle": "Ti–Cl 2.91 Å", "log10_prefactor": 13.1}, {"step": "TiCl3* + Cl* → TiCl4*, with no saddle by assumption", "times": "3/4", "note": "Many starts of TiCl4* fell apart as they relaxed on the learned potential PET-MAD, so the simulation lets it split and rejoin with no saddle, beside any path that has one. DFT didn't test that.", "reaction_energy_eV": {"rev-vdW-DF2": 2.29, "r²SCAN+rVV10": 2.37, "optB88-vdW": 2.17, "RPBE": 1.97}}, {"step": "TiCl4* → TiCl4(g)", "times": "3/4", "rev-vdW-DF2": [2.75, 2.75, -11.5, -6.6, -3.2], "r²SCAN+rVV10": [2.92, 2.92, -13.4, -8.1, -4.5], "optB88-vdW": [2.77, 2.77, -11.8, -6.8, -3.4], "RPBE": [1.37, 1.37, 3.1, 5.5, 7.1], "log10_prefactor": 17.6}, {"step": "2 H* → H2*", "times": "3/2", "values": "as above"}, {"step": "H2* → H2(g)", "times": "3/2", "values": "as above"}]}, "by_thermodynamics": {"about": "Each reactant's most favourable overall reaction by itself or with the film, whatever its rate, among the calculated solids and this network's gases, by rev-vdW-DF2's free energy at 300 °C.", "TiCpCl3": {"reaction": "32/5 Ti5Si3(s) + TiCpCl3(g) → 24/5 Ti5Si4(s) + 3/2 TiCl2(s) + 5/2 TiH2(s) + 5 TiC(s)", "electronic energy, and free energy at 200, 300 and 400 °C with each gas at 1 bar, in eV": {"rev-vdW-DF2": [-9.52, -8.27, -7.92, -7.57], "r²SCAN+rVV10": [-9.93, -8.68, -8.33, -7.98], "optB88-vdW": [-10.07, -8.82, -8.47, -8.12], "RPBE": [-4.8, -3.56, -3.21, -2.85]}, "agreement": "The functionals agree on the sign at 300 °C, where they differ by up to 5.26 eV, or 75% of its mean size."}, "SiH4": {"reaction": "13/5 Ti5Si3(s) + SiH4(g) → 11/5 Ti5Si4(s) + 2 TiH2(s)", "electronic energy, and free energy at 200, 300 and 400 °C with each gas at 1 bar, in eV": {"rev-vdW-DF2": [-3.05, -1.99, -1.78, -1.58], "r²SCAN+rVV10": [-3.14, -2.07, -1.87, -1.66], "optB88-vdW": [-3.02, -1.95, -1.75, -1.54], "RPBE": [-1.92, -0.85, -0.65, -0.44]}, "agreement": "The functionals agree on the sign at 300 °C, where they differ by up to 1.22 eV, or 81% of its mean size."}}, "decomposition_in_the_gas": {"method": "Single points in Gaussian bases in our DFT code, on PBE0-D3(BJ) structures, for the single steps that a search with the learned potential OrbMol-v2 found likeliest. Saddles have transition-state theory's rates, and bonds that break without one a ceiling, from rejoining at every collision. The rates are for 10 Pa of the vapour in 100 Pa of N2, and are forward ones alone, so less is lost where the products rejoin. Surfaces, chains and routes of several steps aren't counted, and can be far faster. Against 5 measured rates of silanes' and aluminium alkyls' eliminations at high pressure, the rates were off by a mean factor of 18.1 in ωB97M-V, 19.8 in PBE0-D3(BJ) and 86.0 in r²SCAN-D4. As free-energy barriers, in ωB97M-V, 8 differences between them of over 0.2 eV (0.68 on average) were 29% off, and 100% had the right sign. So ωB97M-V missed our pass mark (tenfold, with differences under 50% off and 85% right in sign). No transition metal's rate was checked, nor the slowing at low pressure. These rates aren't in the simulation.", "TiCpCl3": {"fastest_at_400_°C": "TiCpCl3 → TiCl3 + Cp", "doubts": ["Some of these results are doubtful; see the notes after them."], "log10 of a ceiling on the calculated channels' forward rate per second at 200, 300 and 400 °C": {"ωB97M-V": [-12.3, -6.8, -3.0], "PBE0-D3(BJ)": [-13.6, -7.9, -3.9], "r²SCAN-D4": [-15.0, -9.1, -4.9], "ωB97M(2)": [-17.0, -10.7, -6.3], "CCSD(T)": [-16.8, -10.5, -6.1]}, "notes_on_the_results": {"doubts": ["ωB97M-V's energy of TiCpCl3 → TiCl3 + Cp is 40 kJ/mol below CCSD(T)'s 346 (both electronic), so the main value is unsure."]}}, "SiH4": {"fastest_at_400_°C": "SiH4 → SiH2 + H2", "doubts": ["This molecule is one of the check's. At 837 °C and high pressure, ωB97M-V's rate for single molecules is 7.4 times too slow."], "log10 of the calculated channels' forward rate per second at 200, 300 and 400 °C": {"ωB97M-V": [-13.9, -9.4, -6.3], "PBE0-D3(BJ)": [-14.8, -10.2, -6.9], "r²SCAN-D4": [-15.2, -10.5, -7.2], "ωB97M(2)": [-14.9, -10.2, -7.0], "CCSD(T)": [-14.4, -9.8, -6.7]}}}}, "simulated_growth": {"about": "Simulated every 25 °C. Growth is the metal's atoms a nm² in the last cycle, and counts from 0.15. It's unlimited, as in chemical vapour deposition, if it's over 30 or if a dose of the precursor by itself still deposits over a quarter as much after 200 to 1,900 s of it, on the shared steps, which lack any traps or routes that this cycle's add. That deposit may then still be changing, by tenfold or more. What one reactant deposits otherwise is named at about that share, and etching is a net loss of the metal. Such rates assume an endless supply of gas. Self-limited growth needn't be saturated, since the cycle may clear the residues that stop a reactant by itself. A window is where growth is self-limited, the metal's share of the deposit is within 9 at.% of the film's, the precursor doesn't go on depositing with its residues, and no foreign solid is named. One is named only if it's favoured at the end of every dose (in unlimited growth, of the precursor's), among the elements and the incomplete set of compounds, nearly all binary, that were calculated. The face also has to hold over one atom a nm² of each of its foreign elements, even if only in whole ligands, so a solid may be favoured within a window too. Of several, the one that gains most for each of its atoms is named, though another may be more stable. All four functionals put every checked deposition from a halide, a carbonyl or RuO4 too far uphill, by about half of its enthalpy's mean size, so a lack of growth, or etching, may be false even where they agree.", "doubt": "The precursor's carbon has no sink in the model's main runs, so any that stays shuts the face, and limits the growth by assumption. A lack of deposition by the precursor alone, or a window's upper end, is therefore no sign that it's stable. In the other limit, if its carbon can also become graphite with no barrier, which may be too easy, the precursor alone still stops up to 650 °C in rev-vdW-DF2. Other residues, or fragments that don't reach bare C, can still shut the face, so that is no sign of stability either.", "rev-vdW-DF2": {"outcomes": {"50 to 200 °C": "no growth of Ti5Si3", "225 to 650 °C": "no growth of Ti5Si3, with solid SiC favoured"}, "°C": [100, 150, 200, 250, 300, 350, 400], "Ti in a cycle": [0, 0, 0.013, 0, 0, 0, 0], "Si in a cycle": [0, 0.0063, 0.026, 0, 0, 0, 0], "Ti from the precursor alone, with no sink for its carbon": [0, 0, 0, 0, 0, 0, 0], "Ti from the precursor alone, if its residues can form solids, and its carbon graphite, with no barrier": [0, 0, 0, 0, 0, 0, 0.017], "still_changing_in_the_last_cycle": "200 and 325 °C", "C left in broken ligands by its first dose": [7.5, 7.2, 7.1, 6.8, 6.6, 11, 19], "at_400_°C_where_the_cycles_give_no_growth": {"left_on_each_nm2": {"Si*": 17, "cyclo[CCCCHCH]*": 3.4, "H*": 2.1, "C*": 0.88}}}, "r²SCAN+rVV10": {"outcomes": {"50 to 250 °C": "no growth of Ti5Si3", "275 to 650 °C": "no growth of Ti5Si3, with solid SiC favoured"}, "°C": [100, 150, 200, 250, 300, 350, 400], "Ti in a cycle": [0, 0, 0, 0.017, 0, 0, 0], "Si in a cycle": [0, 0, 0.017, 0.034, 0, 0, 0], "Ti from the precursor alone, with no sink for its carbon": [0, 0, 0, 0, 0, 0, 0], "Ti from the precursor alone, if its residues can form solids, and its carbon graphite, with no barrier": [0, 0, 0, 0, 0, 0, 0], "still_changing_in_the_last_cycle": "200 to 250 °C", "C left in broken ligands by its first dose": [7.5, 7.0, 7.1, 7.2, 6.2, 6.4, 11], "at_400_°C_where_the_cycles_give_no_growth": {"left_on_each_nm2": {"Si*": 17, "cyclo[CCCCHCH]*": 3.7, "H*": 2.1, "C*": 0.35}, "most_limiting_step": "The face is still slowly filling with C, of which the doses remove less than they bring."}}, "optB88-vdW": {"outcomes": {"50 to 100 °C": "no growth of Ti5Si3", "125 to 150 °C": "no growth of Ti5Si3, with solid TiH2 favoured", "175 °C": "no growth of Ti5Si3", "200 °C": "no growth of Ti5Si3; a dose converts or removes nearly all of the main solid within reach, so the amounts may depend on that assumed depth", "225 to 650 °C": "no growth of Ti5Si3, with solid SiC favoured"}, "°C": [100, 150, 200, 250, 300, 350, 400], "Ti in a cycle": [0, 0, 0.0096, 0, 0, 0, 0], "Si in a cycle": [0, 0.0076, 0.094, 0.0073, 0, 0, 0], "Ti from the precursor alone, with no sink for its carbon": [0, 0, 0, 0, 0, 0, 0], "Ti from the precursor alone, if its residues can form solids, and its carbon graphite, with no barrier": [0, 0, 0, 0, 0, 0, 0], "still_changing_in_the_last_cycle": "200 °C", "C left in broken ligands by its first dose": [7.5, 7.1, 7.2, 7.0, 6.6, 8.5, 20], "at_400_°C_where_the_cycles_give_no_growth": {"left_on_each_nm2": {"Si*": 17, "cyclo[CCCCHCH]*": 3.8, "H*": 2.1, "C*": 0.42}}}, "RPBE": {"outcomes": {"50 to 275 °C": "no growth of Ti5Si3", "300 to 650 °C": "no growth of Ti5Si3, with solid SiC favoured"}, "°C": [100, 150, 200, 250, 300, 350, 400], "Ti in a cycle": [0, 0, 0.06, 0, 0, 0, 0], "Si in a cycle": [0, 0, 0.061, 0, 0, 0, 0], "Ti from the precursor alone, with no sink for its carbon": [0, 0, 0, 0, 0, 0, 0], "Ti from the precursor alone, if its residues can form solids, and its carbon graphite, with no barrier": [0, 0, 0, 0, 0, 0, 0], "still_changing_in_the_last_cycle": "225 °C", "C left in broken ligands by its first dose": [5.3, 5.4, 5.5, 6.2, 8.5, 11, 11], "at_400_°C_where_the_cycles_give_no_growth": {"left_on_each_nm2": {"Si*": 17, "H*": 1.7, "C*": 1.7, "cyclo[CCCCHCH]*": 1.3}}}, "rev-vdW-DF2, if every adsorbate crowds every other": {"50 °C": "no growth of Ti5Si3, with solid TiH2 favoured", "75 to 125 °C": "no growth of Ti5Si3", "150 to 200 °C": "no growth of Ti5Si3, with solid TiH2 favoured", "225 to 300 °C": "no growth of Ti5Si3", "325 to 650 °C": "no growth of Ti5Si3, with solid SiC favoured"}, "rev-vdW-DF2, if a metal atom can join or leave the film with one halogen, as at a kink": {"50 to 200 °C": "no growth of Ti5Si3", "225 to 650 °C": "no growth of Ti5Si3, with solid SiC favoured"}}, "one_simulated_cycle": {"about": "Cycle 100 of rev-vdW-DF2's simulation at 400 °C, on each nm². Only the largest amounts are given.", "doses": [{"dose": "TiCpCl3", "gases_given_off_less_taken_up": {}, "left_after_its_purge": {"Si*": 17, "cyclo[CCCCHCH]*": 3.4, "H*": 2.1, "C*": 0.88, "CHCHC*": 0.52, "C2*": 0.079}, "change_in_solids": {}}, {"dose": "SiH4", "gases_given_off_less_taken_up": {}, "left_after_its_purge": {"Si*": 17, "cyclo[CCCCHCH]*": 3.4, "H*": 2.1, "C*": 0.88, "CHCHC*": 0.52, "C2*": 0.079}, "change_in_solids": {}}]}, "simulated_window_up_to_400_°C": {"rev-vdW-DF2": "none", "r²SCAN+rVV10": "none", "optB88-vdW": "none", "RPBE": "none", "agreement": "No functional has one.", "rev-vdW-DF2, if every adsorbate crowds every other": "none", "rev-vdW-DF2, if a metal atom can join or leave the film with one halogen, as at a kink": "none"}}